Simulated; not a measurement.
{"formula": "Hg2Cd2ZnTe5", "space_group": "I-4m2", "property": "band gap", "method": {"name": "HSE06, without phonons or spin–orbit coupling, but for the values that name the coupling", "program": "dft"}, "notes": ["The change that spin–orbit coupling makes to the gap is from HSE06 made self-consistent with it.", "In our tests on 16 gaps under 4 eV, HSE06 with the coupling was 0.2 eV narrower than measured on average, and it can be 1 eV narrower in an ionic crystal.", "The remaining notes are on the crystal's structure and ground state.", "The ground state's two gaps alone don't show whether spin–orbit coupling has inverted the bands."], "structure": {"cell": {"a": 4.536, "c": 32.356}, "sites": [["Hg", "4e", 0, 0, 0.1985], ["Cd", "4e", 0, 0, 0.4046], ["Zn", "2a", 0, 0, 0], ["Te", "2c", 0, 0.5, 0.25], ["Te", "4f", 0, 0.5, 0.0438], ["Te", "4f", 0, 0.5, 0.6467]], "relaxed_in": "r²SCAN+rVV10", "starting_structure": "a calculated one, made by putting other elements into a structure from the Materials Project or the Crystallography Open Database and relaxing it with the learned potential PET-OMat"}, "values": {"band_gap_eV": 0.88, "gap_type": "direct", "valence_top_at": "Γ", "conduction_bottom_at": "Γ", "least_direct_gap_eV": 0.88, "band_gap_with_spin_orbit_eV": 0.58, "least_direct_gap_with_spin_orbit_eV": 0.58}, "ground_state": {"method": "r²SCAN+rVV10", "program": "dft", "energy_above_hull_meV_per_atom": 11, "band_gap_eV": 0.46, "band_gap_with_spin_orbit_eV": 0.22, "magnetic_order": "none"}, "notes_on_the_results": {"on_the_method": {"known_error": "In our tests on 27 semiconductors to which it gave under 1 eV, HSE06 missed the measured gap by 0.2 eV on average."}}, "run_times": {"this_property": ["HSE06 single point with band energies, 2 runs (10 atoms, bands at 1 k-point): 29 s (25 k-points) and 37 s (49 k-points) on 16 vCPUs (AMD EPYC).", "HSE06+SOC single point (10 atoms, 49 k-points): 1.8 min on 32 vCPUs (AMD EPYC).", "HSE06+SOC single point with band energies (10 atoms, 49 k-points, bands at 3 k-points): 9.2 min on 16 vCPUs (AMD EPYC).", "Together these used 3.7 vCPU-hours."]}}